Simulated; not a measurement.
{"formula": "Hf4CoGa", "space_group": "I422", "property": "Bader charges", "method": {"name": "r²SCAN, with Bader's analysis of the density", "program": "our DFT code", "known_error": "In our tests on over 100 crystals, our DFT code's and VASP's mean charges of an element differed by 0.01 e in the median, and by about 0.3 e at most, in perchlorates, where our DFT code's match a calculation with all the electrons."}, "notes": ["A Bader charge is not an oxidation state: in a salt it's usually smaller, and in an alloy it also counts how the atoms share the space.", "Our own script averages the atoms' charges, and gives any maximum of the density on a bond between two like atoms of a non-metal or metalloid to those atoms.", "Electrons between the atoms, as in an electride, count as an atom's unless the density has a maximum there.", "The values leave out spin–orbit coupling.", "The remaining notes are on the crystal's structure and ground state.", "r²SCAN puts the magnetic metals Cr, Fe and Co too low in energy beside many of their compounds, so one that has been made can seem unstable, most of all where that element is among its competing phases.", "r²SCAN can give a metal moments that are too large, or that the real one lacks, and can choose the wrong order."], "caution": "The crystal's structure or ground state is in some doubt; see the notes after the results.", "structure": {"cell": {"a": 6.532, "c": 5.254}, "sites": [["Hf", "8j", 0.1605, 0.6605, 0.25], ["Co", "2a", 0, 0, 0], ["Ga", "2b", 0, 0, 0.5]], "relaxed_in": "r²SCAN", "starting_structure": "a calculated one from the Open Quantum Materials Database"}, "values": {"mean_charges_e": {"Hf": 0.78, "Co": -1.5, "Ga": -1.63}, "mean_basin_volumes_Å3": {"Hf": 18.3, "Co": 18.8, "Ga": 20.3}}, "ground_state": {"method": "r²SCAN", "program": "our DFT code", "energy_above_hull_meV_per_atom": 92, "magnetic_order": "ferromagnetic"}, "notes_on_the_results": {"notes": ["The remaining notes are on the crystal's structure and ground state.", "Another structure of this formula, one from Alexandria in space group P4/mcc, lies 42 meV per atom below the crystal."]}, "run_times": {"this_property": ["Our DFT code, r²SCAN single point with Bader charges (6 atoms, 12×12×12 k-mesh, spin-polarised): 2.1 min on 16 vCPUs (Intel Xeon)."]}}